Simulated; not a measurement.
{"formula": "BaSr2AlO4F", "space_group": "I4/mcm", "property": "point defect", "of": {"defect": "Cl on O's site"}, "method": {"name": "HSE06 supercell at one k-point, with the atoms held where r²SCAN left them after a search in PBEsol, and corrected for its size", "program": "VASP 6.6.1, with our DFT code for the band gap and the permittivities, and pydefect 0.10.1 for the correction", "known_error": "Twenty donors' levels were 0.13 eV from measured ones on average, but the eight deeper than 0.1 eV were 0.3 off and the worst 1.2."}, "notes": ["Charges from +1 to −1 were calculated, in a supercell of 72 atoms whose images lie 9.8 Å apart. There, at one mean-value k-point, away from Γ, VASP relaxed eight defect structures with PBEsol, and then, with r²SCAN, the best at each charge that the defect held. A relaxation stops, often at its first step in the second functional, once it is predicted to gain under 4 meV more in the first or 8 meV in the second, and that gain is counted. One that runs out of steps may have up to 50 meV left. The size correction (after Kumagai and Oba) uses a static permittivity of 12.2 to 13.9 by axis.", "Only the nearest neighbours are listed, so longer bonds may be left out.", "The remaining notes are on the crystal's structure and ground state.", "The gap in r²SCAN is typically 20 to 30% too narrow, by our tests."], "caution": "Some of these results are doubtful; see the notes after them.", "values": {"host_band_gap_eV": 6.12, "stable_charges": null, "transition_levels": [{"charges": "+1/-1", "above_valence_band_eV": null, "below_conduction_band_eV": null}]}, "structure": {"cell": {"a": 6.901, "c": 11.206}, "sites": [["Ba", "4a", 0, 0, 0.25], ["Sr", "8h", 0.1688, 0.6688, 0], ["Al", "4b", 0, 0.5, 0.25], ["O", "16l", 0.1385, 0.6385, 0.3535], ["F", "4c", 0, 0, 0]], "relaxed_in": "r²SCAN", "starting_structure": "a calculated one from the Materials Cloud three-dimensional crystals database, as copied in the data set Massive Atomic Diversity"}, "ground_state": {"method": "r²SCAN", "program": "our DFT code", "energy_above_hull_meV_per_atom": 0, "magnetic_order": "none"}, "notes_on_the_results": {"notes": ["VASP then ran HSE06 on two of the defect's structures and on the perfect cell, with the atoms held. Those are the states that were stable in r²SCAN or might become so, and the hybrid hasn't tested any other charge. The valence-band top is the perfect cell's highest level, moved by r²SCAN's step from its k-point to the true top, and the gap of 6.1 eV is HSE06's by our DFT code.", "The study in r²SCAN has these doubts. At a charge of −1, but for the move of the conduction-band bottom to HSE06's, electrons are bound hardly more deeply than in the perfect crystal, if at all, and may lie on the host. So that charge isn't counted. Whether a charge more negative than 0 is stable isn't known, since that turns on an energy that this method can't give. The hybrid ran only on its structures, so a level beside a charge of −1 isn't settled here either.", "As the Fermi level rises through the gap, the defect's charge seems to go from +1 to −1. (+1/−1) isn't settled: at a charge of 0, the search for a trapped electron found only one that has at most a quarter of its orbital on any one atom, and whose depth this method can't give. Such a carrier can still be a small polaron that one atom shares with its neighbours. By r²SCAN or r²SCAN+rVV10, with the self-interaction taken out, most that we examined had over two thirds of their orbital on seven atoms. Whatever that state's energy, the charges +1 and −1 cross 5.62 eV above the valence-band top and 0.49 eV below the conduction-band bottom, so the donor level is at least that deep. The charge of −1 may not be stable at all, since the state at a charge of 0 may lie lower.", "Counting from the valence-band top, the study from r²SCAN's energies, in the same gap, has (+1/−1) unsettled at 5.64 eV. Not all of that study's levels are settled.", "At a charge of +1, it has 1 Al at 2.25 Å, 3 Sr at 2.72 to 2.97 Å and 2 Ba at 3.00 Å, where O had 1 Al at 1.78 Å, 3 Sr at 2.50 to 2.69 Å and 2 Ba at 2.91 Å, and lies 0.3 Å off the site. At a charge of −1, it has 1 Al at 2.53 Å, 3 Sr at 2.65 to 2.88 Å, 4 O at 2.76 to 3.04 Å and 2 Ba at 2.99 Å, where O had 1 Al at 1.78 Å, 3 Sr at 2.50 to 2.69 Å, 3 O at 2.70 to 3.01 Å and 2 Ba at 2.91 Å.", "HSE06 often makes so wide a gap too narrow, by a few tenths of an eV or, in the widest, by over 2 eV, so levels may lie further from one edge or both than is given, and one just inside the true gap may be missed."]}, "run_times": {"this_property": ["Our DFT code, r²SCAN single point (18 atoms, 32 k-points): 8 s on 4 vCPUs (AMD EPYC).", "Our DFT code, HSE06 single point with band energies (18 atoms, 3×3×3 k-mesh, bands at 2 k-points): 40 s on 16 vCPUs (AMD EPYC).", "Our DFT code, r²SCAN single point with band energies (18 atoms, 75 k-points, bands at 4 k-points): 9 s on 4 vCPUs (AMD EPYC).", "Our DFT code, r²SCAN DFPT Γ-point phonons, permittivity and Born charges with their ground state (18 atoms, 32 k-points, further k-points of its own for the field's response): 32 s on 16 vCPUs (AMD EPYC).", "pydefect, finite-size charge corrections, 16 runs: 2 to 5 s each on 4 vCPUs, summing to 49 s.", "Its runs, timed or not, include those on the perfect crystal, and the semilocal search for the defect's structures."]}}